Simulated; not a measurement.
{"formula": "Nb2CoIrGe2", "space_group": "Pm", "property": "Mössbauer parameters", "of": {"nucleus": "193Ir"}, "method": {"name": "r²SCAN", "program": "dft", "known_error": "These runs use's own PAW data, which differ from the ground state's."}, "notes": ["Spin–orbit coupling is left out, which can move the gradients at and beside Ir. In our tests it moved some heavy elements' by next to nothing, and Bi's in Bi₂Se₃ by over half.", "The remaining notes are on the crystal's structure and ground state.", "r²SCAN puts the magnetic metals Cr, Fe and Co too low in energy beside many of their compounds, so one that has been made can seem unstable, most of all where that element is among its competing phases.", "In an intermetallic compound, boride, carbide or silicide of a transition metal, the gap in r²SCAN can be too wide as well as too narrow."], "structure": {"cell": {"a": 7.162, "b": 4.121, "c": 13.682, "beta": 99.77}, "sites": [["Nb", "1a", 0, 0, 0], ["Nb", "1a", 0.2385, 0, 0.7494], ["Nb", "1a", 0.4879, 0, 0.5029], ["Nb", "1a", 0.7459, 0, 0.2416], ["Nb", "1b", 0.0101, 0.5, 0.5055], ["Nb", "1b", 0.2452, 0.5, 0.2411], ["Nb", "1b", 0.5031, 0.5, 0.006], ["Nb", "1b", 0.7644, 0.5, 0.7583], ["Co", "1a", 0.1858, 0, 0.5659], ["Co", "1a", 0.6882, 0, 0.0615], ["Co", "1a", 0.941, 0, 0.8171], ["Co", "1b", 0.186, 0.5, 0.0602], ["Ir", "1a", 0.4336, 0, 0.3097], ["Ir", "1b", 0.438, 0.5, 0.8157], ["Ir", "1b", 0.6881, 0.5, 0.5671], ["Ir", "1b", 0.9363, 0.5, 0.311], ["Ge", "1a", 0.1238, 0, 0.381], ["Ge", "1a", 0.3706, 0, 0.1174], ["Ge", "1a", 0.6351, 0, 0.8803], ["Ge", "1a", 0.8825, 0, 0.631], ["Ge", "1b", 0.1213, 0.5, 0.8796], ["Ge", "1b", 0.367, 0.5, 0.6265], ["Ge", "1b", 0.6244, 0.5, 0.377], ["Ge", "1b", 0.8737, 0.5, 0.1178]], "relaxed_in": "r²SCAN", "starting_structure": "a calculated one from the Open Quantum Materials Database"}, "values": {"sites": {"Ir1": {"isomer_shift_mm_per_s": 1.39, "quadrupole_splitting_mm_per_s": 0.51, "Vzz_1e21_V_per_m2": 3.13, "asymmetry": 0.6, "Vzz_axis": "along its bonds to Ge and Nb"}, "Ir2": {"isomer_shift_mm_per_s": 1.35, "quadrupole_splitting_mm_per_s": -0.29, "Vzz_1e21_V_per_m2": -1.77, "asymmetry": 0.54, "Vzz_axis": "at 35° to its shortest bond (to Ge)"}, "Ir3": {"isomer_shift_mm_per_s": 1.33, "quadrupole_splitting_mm_per_s": -0.24, "Vzz_1e21_V_per_m2": -1.55, "asymmetry": 0.24, "Vzz_axis": "at 54° to its shortest bond (to Ge)"}, "Ir4": {"isomer_shift_mm_per_s": 1.36, "quadrupole_splitting_mm_per_s": 0.59, "Vzz_1e21_V_per_m2": 3.7, "asymmetry": 0.43, "Vzz_axis": "along its bonds to Ge and Nb"}}, "mean_isomer_shift_mm_per_s": 1.36}, "ground_state": {"method": "r²SCAN", "program": "dft", "energy_above_hull_meV_per_atom": 28, "magnetic_order": "none"}, "notes_on_the_results": {"notes": ["The parameters are for atoms at rest. Velocities are for the γ ray of 73 keV. The splitting has the sign of eQVzz, for the ground level's tabulated quadrupole moment Q of +751 mb (Stone, IAEA, INDC(NDS)-0833, 2021). A site's number counts its element's sites in the structure's order.", "By Löwdin's projections in the DFT code, Ir1's d orbitals hold 7.93 electrons, and dxy + dx²−y² − (dxz + dyz)/2 − dz² is +0.03, with z along the axis of Vzz; Ir2's d orbitals hold 7.93 electrons, and dxy + dx²−y² − (dxz + dyz)/2 − dz² is +0.02, with z along the axis of Vzz; Ir4's d orbitals hold 7.94 electrons, and dxy + dx²−y² − (dxz + dyz)/2 − dz² is +0.03, with z along the axis of Vzz. These counts move charge from anions to cations, so they compare only between sites with like neighbours, and to about 0.03 electron. A positive imbalance makes Vzz more positive, but uneven p orbitals, which aren't counted, often outweigh it.", "The isomer shift is against Ir metal, from the density at the nucleus by a straight line that is fitted to the measured shifts of 7 sites. So few sites make the known error itself unsure, and five of them are complex ions, which we calculated in salts of our own choice."]}, "run_times": {"this_property": ["r²SCAN single point with electric field gradients (24 atoms, 96 k-points): 79 s on 4 vCPUs (Intel Xeon).", "r²SCAN single point (24 atoms, 96 k-points): 55 s on 16 vCPUs (AMD EPYC).", "Together these used 20 vCPU-minutes."]}}